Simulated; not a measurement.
{"formula": "Rh2O3", "space_group": "Pbcn", "property": "point defect", "of": {"defect": "interstitial Li"}, "method": {"name": "r²SCAN supercell at one k-point, searched from several starting structures in PBEsol, corrected for its size, and set against HSE06's band edges", "program": "VASP 6.6.1, with our DFT code for the band edges and the permittivity, and pydefect 0.10.1 for the correction"}, "notes": ["Charges from +1 to −1 were calculated, in a supercell of 80 atoms whose images lie 10.4 Å apart. There, at one mean-value k-point, away from Γ, VASP relaxed nine defect structures with PBEsol, and then, with r²SCAN, the best at each charge that the defect held. A relaxation stops, often at its first step in the second functional, once it is predicted to gain under 4 meV more in the first or 8 meV in the second, and that gain is counted. One that runs out of steps may have up to 50 meV left. The size correction (after Kumagai and Oba) uses a static permittivity of 15.7 to 18.1 by axis.", "This method can miss carriers that trap themselves on low-spin Co in its oxides, so it may miss one on Rh here, and a shallow level may in truth be deep.", "O₂ is taken as no richer than at 1000 K and 1 bar, and all else is at 0 K.", "Only its likeliest places were calculated, so a lower one may have been missed. Only the nearest neighbours are listed, so longer bonds may be left out. In such a compound of Rh, HSE06's gap may be too wide as well as too narrow, and the levels' depths err with it. The edges' error also passes into the formation energies of charged states, and of those with a shallow or localised carrier.", "The remaining notes are on the crystal's structure and ground state.", "The measured crystal that matches it was made under high pressure, and may be only metastable at normal pressure."], "caution": "The crystal's structure or ground state is in some doubt; see the notes after the results.", "values": {"host_band_gap_eV": 2.54, "stable_charges": [1, 0], "transition_levels": [{"charges": "+1/0", "above_valence_band_eV": 2.48, "below_conduction_band_eV": 0.06, "kind": "shallow donor"}], "formation_energy_with_fermi_level_at_valence_band_top_eV": {"+1": 1.5, "0": 3.98}, "formation_energy_with_fermi_level_in_mid_gap_eV": 2.77, "growth_for_these_energies": {"favours_the_defect": "most", "chemical_potentials_from_elements_at_0_K_eV": {"Li": -2.72}, "in_equilibrium_with": ["elemental Rh", "solid LiRhO₂ from the Materials Project"]}}, "structure": {"cell": {"a": 7.265, "b": 5.183, "c": 5.389}, "sites": [["Rh", "8d", 0.1063, 0.2497, 0.0308], ["O", "4c", 0, 0.5511, 0.25], ["O", "8d", 0.1512, 0.1062, 0.3872]], "relaxed_in": "r²SCAN", "starting_structure": "a measured one from the Crystallography Open Database"}, "ground_state": {"method": "r²SCAN", "program": "our DFT code", "energy_above_hull_meV_per_atom": 0, "magnetic_order": "none"}, "notes_on_the_results": {"notes": ["Aligned by the mean electrostatic potential, HSE06's valence-band top lies 1.01 eV below r²SCAN's, and its conduction-band bottom 0.59 eV above r²SCAN's, whose gap is 0.94 eV with the supercell's settings. Unless it is said below, a deep level stays put while those edges move, so its depth changes by that edge's shift.", "The level (+1/0) is shallow: no deeper state of its electron was found by a search that began in PBEsol, and a hydrogen-like model with a calculated band mass of 1.3 free-electron masses binds it by roughly 0.062 eV.", "At a charge of +1, it has 4 O at 1.76 to 2.12 Å and 2 Rh at 2.10 to 2.13 Å.", "From its element at 0 K, whatever else that would form, it costs 2.72 eV less.", "The remaining notes are on the crystal's structure and ground state.", "In our tests on compounds of Rh, Ir, Pd, Pt or Au with oxygen or a halogen, so narrow a gap in r²SCAN was typically 45 to 65% narrower than HSE06's, which may itself be too wide."], "on_the_method": {"known_error": "This sort of defect wasn't checked systematically, but donors' levels deeper than 0.1 eV were 0.4 eV from measured ones on average, and anion vacancies' 0.6 eV; formation energies were 0.5 eV off for Schottky and Frenkel pairs, nearly all in halides, and a like calculation of neutral oxygen vacancies was 0.8 eV off."}}, "run_times": {"this_property": ["Our DFT code, r²SCAN single point (20 atoms, 54 k-points): 7 s on 4 vCPUs (AMD EPYC).", "Our DFT code, HSE06 single point with band energies (20 atoms, 90 k-points, bands at 4 k-points): 3.0 min on 16 vCPUs (AMD EPYC).", "Our DFT code, r²SCAN single point with band energies (20 atoms, 96 k-points, bands at 4 k-points): 13 s on 4 vCPUs (AMD EPYC).", "Our DFT code, r²SCAN DFPT Γ-point phonons, permittivity and Born charges with their ground state (20 atoms, 120 k-points, further k-points of its own for the field's response): 73 s on 16 vCPUs (AMD EPYC).", "pydefect, finite-size charge corrections, 9 runs: 2 s each on 4 vCPUs (AMD EPYC), summing to 18 s.", "Its runs, timed or not, include those on the perfect crystal, and any on an element, but not those behind its hull of competing phases."]}}